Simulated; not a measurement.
{"formula": "ScPd8Cu2", "space_group": "C2/m", "property": "Bader charges", "method": {"name": "r²SCAN, with Bader's analysis of the density", "program": "our DFT code", "known_error": "In our tests on over 100 crystals, our DFT code's and VASP's mean charges of an element differed by 0.01 e in the median, and by about 0.3 e at most, in perchlorates, where our DFT code's match a calculation with all the electrons."}, "notes": ["Sites are numbered by element in the order of the structure's list, and are given only where an element's atoms differ by 0.05 e or more.", "A Bader charge is not an oxidation state: in a salt it's usually smaller, and in an alloy it also counts how the atoms share the space.", "Our own script averages the atoms' charges, and gives any maximum of the density on a bond between two like atoms of a non-metal or metalloid to those atoms.", "Electrons between the atoms, as in an electride, count as an atom's unless the density has a maximum there."], "values": {"mean_charges_e": {"Sc": 1.67, "Pd": -0.27, "Cu": 0.26}, "charges_of_unlike_sites_e": {"Pd1": -0.24, "Pd2": -0.23, "Pd3": -0.33, "Pd4": -0.29}, "mean_basin_volumes_Å3": {"Sc": 9.6, "Pd": 16.1, "Cu": 11.5}}, "structure": {"cell": {"a": 13.814, "b": 3.945, "c": 6.193, "beta": 107.04}, "sites": [["Sc", "2a", 0, 0, 0], ["Pd", "4i", 0.0974, 0, 0.4622], ["Pd", "4i", 0.1828, 0, 0.9176], ["Pd", "4i", 0.358, 0, 0.8016], ["Pd", "4i", 0.4526, 0, 0.2713], ["Cu", "4i", 0.2727, 0, 0.3612]], "relaxed_in": "r²SCAN", "starting_structure": "a calculated one from the Alexandria database"}, "ground_state": {"method": "r²SCAN", "program": "our DFT code", "energy_above_hull_meV_per_atom": 24, "magnetic_order": "none"}, "run_times": {"this_property": ["Our DFT code, r²SCAN single point with Bader charges (11 atoms, 600 k-points): 24 s on 16 vCPUs (AMD EPYC)."]}}